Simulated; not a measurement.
{"material": "amorphous Si₈₉H₁₁ at 2.354 g/cm³", "family": "covalent amorphous films", "design": {"base": "Si", "second": "H", "second_percent": 11, "third": null, "third_percent": 0, "fourth": null, "fourth_percent": 0, "packing": 103}, "nominal_atomic_percent": {"H": 11.0, "Si": 89.0}, "method": "One cell of this glass, which learned potentials quenched from the melt and DFT then relaxed. One cell's values scatter about the glass's. Springs hindered gas molecules from forming while it was hot, and where there is Si they also hinder any O from bonding to C or H. The density is an input. So fast a quench leaves far more dangling bonds than a real film has, and the composition may really crystallise or unmix. VASP then calculated the cells in r²SCAN+rVV10 at one k-point, without spin. A cell counts as relaxed if no force is over 0.15 eV/Å. A learned potential proposes how the ions follow a strain or a field, and directions in which it slides are pinned. That can leave one cell's modulus a fifth too high. The moduli are Voigt's averages, an upper bound. Neighbours are counted within 0.4 Å of the sum of their covalent radii but not across four-membered rings, and their means are over the atoms other than hydrogen. The mean bond length averages each kind of bond's median, and leaves out bonds to hydrogen. The formation energy is from the elements' crystals and molecules, whose runs had their own cutoff and k-meshes, with no correction. The electrons' responses are plain r²SCAN's. The spectrum is of independent electrons on a finer mesh, with the empty bands raised by HSE06's shift. The index is at 633 nm, from ε∞ in a finite field, with that spectrum's dispersion. A defect's absorption can pull a cell's index below √ε∞.", "check_against_measurements": {"summary": "Against measurements on deposited films, at their measured densities, this method's mean error, and its root-mean-square error in a change, were: Young's modulus 15% high and 31% (9 cases, and 4 with no value); index 31% high and 76% (10 cases, and 7 with no value); dielectric constant κ 4% low and 23% (13 cases, and 1 with no value). Over amorphous materials of all sorts, they were 1% high and 2% for 50 bond lengths, and 1% high and 13% for 53 coordination numbers. The index did no better than predicting no change. No formation energy or thermal conductivity was compared.", "properties": {"Young's modulus": {"bar": "missed, with an error in a change of 31%, against a bar of 22% and 143% for predicting no change", "least_change_taken_as_resolved": "37%"}, "dielectric constant κ": {"bar": "missed, with an error in a change of 23%, against a bar of 15% and 40% for predicting no change", "least_change_taken_as_resolved": "27%"}, "mean bond length": {"bar": "missed, with an error in a change of 2.7% among films, against a bar of 2% and 22% for predicting no change", "least_change_taken_as_resolved": "4%"}, "mean coordination number": {"bar": "missed, with an error in a change of 13% (15% among films), against a bar of 10% and 69% for predicting no change", "least_change_taken_as_resolved": "17%"}}, "failed": {"refractive index": "an error in a change of 76%, against a bar of 3.5% and 18% for predicting no change"}}, "atoms_in_the_cell": {"H": 12, "Si": 97}, "density_g_per_cm3": 2.354, "youngs_modulus_gpa": 106.685, "mean_coordination": 4.021, "mean_bond_length_angstrom": 2.334, "formation_energy_ev_per_atom": 0.277, "pressure_gpa": 3.953, "bulk_modulus_gpa": 76.102, "shear_modulus_gpa": 42.123, "failures": [], "structure_from_the_learned_potential": {"cubic_cell_side_angstrom": 12.451, "positions_angstrom": {"H": [[11.469, 8.167, 0.764], [10.384, 10.25, 2.283], [4.752, 4.75, 4.632], [5.141, 8.646, 1.107], [10.21, 7.921, 3.001], [7.633, 6.282, 2.842], [6.926, 7.203, 0.789], [9.888, 6.918, 12.366], [9.147, 9.895, 4.459], [6.678, 9.891, 12.183], [11.422, 6.131, 1.929], [6.415, 8.18, 2.834]], "Si": [[6.668, 3.635, 2.814], [6.114, 9.074, 3.983], [4.81, 8.228, 5.66], [9.734, 1.79, 10.364], [0.036, 7.21, 8.689], [2.236, 10.096, 9.942], [5.113, 6.606, 10.669], [11.649, 2.862, 9.559], [3.069, 7.679, 4.228], [9.157, 0.212, 8.809], [9.403, 9.094, 8.9], [7.911, 3.139, 10.073], [3.453, 11.948, 10.56], [5.704, 12.305, 10.105], [11.393, 5.758, 7.235], [8.352, 3.675, 7.761], [12.123, 0.076, 7.185], [3.039, 2.104, 7.775], [4.619, 2.806, 12.421], [1.419, 11.503, 6.079], [1.84, 0.976, 2.812], [0.386, 6.329, 10.829], [6.027, 4.837, 5.41], [4.099, 9.289, 0.265], [8.765, 6.964, 9.436], [2.238, 1.296, 9.796], [3.107, 11.448, 2.536], [4.662, 10.009, 7.177], [3.475, 5.67, 2.993], [9.857, 4.236, 4.241], [2.166, 6.03, 1.132], [2.36, 2.638, 11.692], [5.478, 0.848, 0.928], [5.49, 6.448, 6.962], [2.079, 9.422, 3.039], [5.889, 2.122, 10.527], [8.532, 7.097, 5.591], [7.822, 4.548, 11.913], [4.872, 3.088, 8.723], [10.09, 2.917, 2.277], [3.461, 2.002, 4.073], [12.419, 1.741, 4.021], [11.758, 5.713, 4.932], [8.006, 9.334, 5.251], [9.802, 0.084, 12.062], [6.528, 7.14, 8.947], [0.132, 5.202, 1.839], [3.978, 8.637, 10.534], [3.947, 11.616, 0.388], [9.578, 2.68, 5.976], [3.129, 0.654, 5.955], [1.111, 7.24, 5.423], [2.267, 4.13, 6.875], [8.783, 0.627, 5.085], [11.386, 11.341, 2.503], [11.41, 11.047, 9.473], [6.674, 0.933, 6.224], [5.028, 11.841, 5.786], [11.818, 2.116, 6.204], [2.583, 4.099, 4.515], [11.449, 4.496, 11.191], [5.288, 11.186, 3.554], [6.297, 3.127, 6.886], [2.37, 9.932, 7.609], [10.448, 7.552, 4.428], [11.797, 3.349, 0.759], [7.276, 0.028, 3.225], [6.202, 6.068, 0.155], [5.76, 9.313, 9.156], [8.1, 2.973, 1.161], [3.394, 5.908, 7.825], [9.567, 5.873, 11.36], [5.056, 4.655, 1.567], [6.996, 12.233, 8.163], [0.047, 3.806, 7.572], [9.13, 5.85, 7.482], [0.117, 8.236, 12.211], [0.89, 1.578, 0.722], [0.374, 10.493, 4.21], [9.916, 11.833, 6.757], [0.245, 10.3, 11.222], [11.887, 8.92, 5.605], [5.609, 1.652, 3.179], [2.221, 4.972, 11.443], [6.906, 10.492, 10.836], [7.854, 0.651, 0.979], [7.839, 5.432, 4.055], [2.06, 8.35, 0.991], [9.169, 10.914, 10.422], [0.408, 4.019, 3.79], [10.405, 0.845, 3.299], [8.176, 10.329, 7.344], [0.058, 0.673, 9.457], [11.521, 9.221, 7.965], [3.885, 4.932, 9.819], [12.063, 12.04, 0.337], [1.944, 7.634, 7.524]]}}, "structure_relaxed_by_dft": {"cubic_cell_side_angstrom": 12.451, "positions_angstrom": {"H": [[11.466, 8.167, 0.76], [10.399, 10.216, 2.255], [4.627, 4.683, 4.8], [5.17, 8.641, 1.114], [10.116, 7.894, 3.018], [7.461, 6.322, 2.879], [6.989, 7.208, 0.736], [9.912, 6.899, 12.44], [9.2, 10.013, 4.472], [6.742, 9.835, 12.158], [11.438, 6.111, 1.824], [6.46, 8.19, 2.846]], "Si": [[6.799, 3.591, 2.793], [6.165, 9.073, 4.007], [4.865, 8.236, 5.694], [9.771, 1.8, 10.376], [0.022, 7.205, 8.678], [2.238, 10.094, 9.936], [5.087, 6.566, 10.696], [11.644, 2.921, 9.506], [3.11, 7.691, 4.259], [9.171, 0.234, 8.819], [9.406, 9.081, 8.902], [7.935, 3.134, 10.038], [3.446, 11.959, 10.586], [5.709, 12.353, 10.134], [11.375, 5.763, 7.219], [8.381, 3.675, 7.718], [12.107, 0.118, 7.143], [3.017, 2.085, 7.783], [4.599, 2.815, 0.044], [1.404, 11.505, 6.07], [1.86, 0.96, 2.817], [0.41, 6.381, 10.825], [5.955, 4.846, 5.474], [4.124, 9.296, 0.279], [8.787, 6.955, 9.499], [2.19, 1.279, 9.812], [3.102, 11.431, 2.548], [4.661, 10.02, 7.196], [3.489, 5.666, 3.032], [9.748, 4.24, 4.101], [2.209, 6.036, 1.142], [2.341, 2.662, 11.695], [5.478, 0.848, 0.971], [5.512, 6.473, 7.025], [2.084, 9.415, 3.062], [5.907, 2.171, 10.601], [8.459, 7.124, 5.617], [7.801, 4.538, 11.878], [4.853, 3.046, 8.76], [10.086, 2.891, 2.176], [3.499, 1.993, 4.059], [12.41, 1.752, 3.935], [11.801, 5.719, 4.93], [8.075, 9.391, 5.254], [9.827, 0.061, 12.053], [6.546, 7.144, 9.015], [0.16, 5.186, 1.798], [3.959, 8.616, 10.544], [3.959, 11.625, 0.407], [9.563, 2.711, 5.876], [3.137, 0.645, 5.949], [1.116, 7.249, 5.407], [2.286, 4.141, 6.884], [8.755, 0.647, 5.042], [11.384, 11.32, 2.498], [11.439, 11.016, 9.456], [6.662, 0.978, 6.214], [5.045, 11.847, 5.801], [11.809, 2.137, 6.108], [2.573, 4.079, 4.523], [11.479, 4.534, 11.164], [5.275, 11.15, 3.565], [6.272, 3.131, 6.926], [2.359, 9.917, 7.595], [10.392, 7.488, 4.432], [11.831, 3.322, 0.703], [7.266, 12.408, 3.207], [6.21, 6.066, 0.168], [5.737, 9.312, 9.169], [8.104, 2.899, 1.049], [3.41, 5.927, 7.861], [9.581, 5.856, 11.423], [5.122, 4.672, 1.643], [6.993, 12.288, 8.167], [0.042, 3.81, 7.502], [9.115, 5.877, 7.503], [0.136, 8.246, 12.234], [0.921, 1.545, 0.716], [0.349, 10.464, 4.218], [9.891, 11.916, 6.736], [0.251, 10.29, 11.224], [11.845, 8.877, 5.588], [5.68, 1.66, 3.233], [2.216, 5.006, 11.449], [6.878, 10.507, 10.829], [7.844, 0.587, 0.935], [7.718, 5.467, 4.079], [2.082, 8.354, 1.012], [9.147, 10.911, 10.425], [0.387, 4.018, 3.764], [10.393, 0.828, 3.247], [8.189, 10.369, 7.372], [0.004, 0.695, 9.412], [11.507, 9.212, 7.941], [3.874, 4.894, 9.829], [12.095, 12.008, 0.349], [1.938, 7.611, 7.515]]}}, "run_times": ["melt and quenches on learned NEPs in LAMMPS, and an anneal on PET-MAD-S 1.6, 6 runs (108 to 109 atoms): 4,333 to 5,182 s each on 4 vCPUs (AMD EPYC).", "r²SCAN+rVV10 relaxation in VASP, 6 runs (108 to 109 atoms): 299 to 768 s each on 16 vCPUs (AMD EPYC, Intel Xeon).", "r²SCAN response to a field in VASP, 2 runs (108 to 109 atoms): 1,296 to 2,215 s each on 16 vCPUs (AMD EPYC).", "r²SCAN+rVV10 force constants in VASP, 2 runs (108 to 109 atoms): 331 to 481 s each on 16 vCPUs (AMD EPYC).", "r²SCAN+rVV10 elastic constants in VASP, 6 runs (108 to 109 atoms): 518 to 802 s each on 16 vCPUs (AMD EPYC, Intel Xeon).", "HSE06 levels in VASP, 4 runs (108 to 109 atoms): 65 to 82 s each on 16 vCPUs (AMD EPYC, Intel Xeon).", "r²SCAN optical spectrum in VASP, 4 runs (108 to 109 atoms): 259 to 358 s each on 16 vCPUs (AMD EPYC, Intel Xeon).", "r²SCAN response to a field in VASP, with no result, 2 runs: 39 to 50 s each on 16 vCPUs (AMD EPYC)."]}